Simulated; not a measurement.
{"material": "Re(0001) on HfC(001) (rock salt structure)", "family": "metal films on conducting carbides and nitrides", "design": {"metal": "Re(0001)", "substrate": "HfC(001)"}, "interface": "Re(0001) on HfC(001) (rock salt structure)", "metal_structure": "hcp", "model": "A clean film on a clean face, at 0 K. It is strained to a common cell with at least six of its atoms to a layer, and never to a smaller one or a multiple of that, even where the two lattices match, so it usually meets the face at many different sites. The work of adhesion is the work to part them, or twice the metal's surface energy if that is less. The contact angle follows from it by the Young–Dupré equation.", "method": "r²SCAN+rVV10 with PAW at 450 eV, in the DFT code. The learned potential PET-MAD searched for the face's reconstruction and the film's placing, and DFT relaxed the lowest that it found, with the ceramic's lower half held and the film's outer layers rigid. There is no dipole correction. Each material's crystal and surface energy, and an insulator's band edges, were calculated once beforehand, and aren't among this design's timed runs.", "check_against_measurements": {"summary": "The work of adhesion was compared with published wetting, mostly read at second hand (Samsonov 1980, Xiao 1996, Nicholas 1998, Frage 2002, and others). Nearly all is of liquid drops, whose works were divided by 0.78, the median ratio of the liquids' measured tensions to the calculated surface energies. Only six pairs on these crystals were scored, too few for a verdict. Changes between Ag, Cu, Co and Ni on TiN were 0.89 J/m² off, against 1.68 for predicting none. The one change of substrate was 2.7 J/m² off, against a single doubtful angle for Co on ZrN, so the least change is supported only for a change of metal. On TiN and TiC, Ag, Cu, Co and Sn came out 0.5 to 1.2 J/m² too high. Pairs that reacted in the laboratory or were disputed were left out, though some are allowed here, such as Co on TiC. The angle was not scored, and the height is unchecked. Those six are all on the rock salt structure. Two that were found later, Cu on Mo₂C and Ag on Ti₂SnC, were missed by 0.1 and 0.2 J/m². The second was calculated to wet fully, so its value is just twice silver's surface energy. The other structures are unchecked, as are films of Sb, Bi and compounds.", "properties": {"work of adhesion": {"bar": "missed, with an error in a change of 1.30 J/m² where at most 0.45 was allowed, on 4 independent changes where 8 were needed", "least_change_taken_as_resolved": "1.5 J/m²"}}}, "work_of_adhesion_J_per_m2": 3.67, "work_to_part_J_per_m2": 3.67, "work_to_part_before_sides_relax_J_per_m2": 5.41, "work_to_part_by_PET_MAD_J_per_m2": 3.4, "given_back_as_sides_relax_J_per_m2": {"film": 1.66, "ceramic": 0.08}, "contact_angle_degrees": 82, "metal_surface_energy_J_per_m2": 3.21, "ceramic_surface_energy_mean_of_both_faces_J_per_m2": 2.18, "first_layer_above_highest_ceramic_atom_angstrom": 2.28, "first_layer_to_nearest_ceramic_atom": {"Re–C": {"least_angstrom": 2.04, "mean_angstrom": 2.66, "film_atoms": 12, "film_atoms_near_the_least": 6, "near_means_within_angstrom": 0.35}, "Re–Hf": {"least_angstrom": 2.83, "mean_angstrom": 2.91, "film_atoms": 12, "film_atoms_near_the_least": 12, "near_means_within_angstrom": 0.35}}, "in_the_top_angstrom_of_a_cell_of_the_bare_face": "1 C and 1 Hf", "area_angstrom2": 75.0, "film_principal_strains": [0.0179, -0.0637], "angle_as_laid_between_film_shortest_in_plane_bond_and_face_shortest_repeat_degrees": 11.3, "k_mesh": [4, 3, 1], "structure_relaxed_by_PET_MAD": {"cell_angstrom": [[3.274, 6.548, 0.0], [-9.822, 3.274, 0.0], [0.0, 0.0, 27.223]], "elements": ["C", "C", "C", "C", "C", "C", "C", "Hf", "Hf", "Hf", "Hf", "Hf", "Hf", "Hf", "C", "C", "C", "C", "C", "C", "C", "Hf", "Hf", "Hf", "Hf", "Hf", "Hf", "Hf", "C", "C", "C", "C", "C", "C", "C", "Hf", "Hf", "Hf", "Hf", "Hf", "Hf", "Hf", "C", "C", "C", "C", "C", "C", "C", "Hf", "Hf", "Hf", "Hf", "Hf", "Hf", "Hf", "Re", "Re", "Re", "Re", "Re", "Re", "Re", "Re", "Re", "Re", "Re", "Re", "Re", "Re", "Re", "Re", "Re", "Re", "Re", "Re", "Re", "Re", "Re", "Re", "Re", "Re", "Re", "Re", "Re", "Re", "Re", "Re", "Re", "Re", "Re", "Re", "Re", "Re", "Re", "Re", "Re", "Re", "Re", "Re", "Re", "Re", "Re", "Re"], "positions_angstrom": [[-4.911, 4.911, 5.5], [-4.911, 8.185, 5.5], [-1.637, 4.911, 5.5], [-1.637, 8.185, 5.5], [-8.185, 4.911, 5.5], [1.637, 4.911, 5.5], [-1.637, 1.636, 5.5], [-6.548, 3.274, 5.581], [-6.548, 6.548, 5.581], [-3.274, 3.274, 5.581], [-3.274, 6.548, 5.581], [0.0, 0.0, 5.581], [0.0, 3.274, 5.581], [-0.0, 6.548, 5.581], [-6.548, 3.274, 7.819], [-6.548, 6.548, 7.819], [-3.274, 3.274, 7.819], [-3.274, 6.548, 7.819], [0.0, 0.0, 7.819], [-0.0, 3.274, 7.819], [-0.0, 6.548, 7.819], [-4.911, 4.911, 7.819], [-4.911, 8.185, 7.819], [-1.637, 4.911, 7.819], [-4.911, 1.637, 7.819], [-8.185, 4.911, 7.819], [1.637, 4.911, 7.819], [-1.637, 1.637, 7.819], [-4.92, 4.905, 10.1], [-4.9, 8.193, 10.104], [-1.629, 4.914, 10.143], [-4.919, 1.639, 10.166], [-8.179, 4.907, 10.17], [1.632, 4.907, 10.145], [-1.635, 1.636, 10.08], [-6.547, 3.278, 10.117], [-6.557, 6.549, 10.128], [-3.279, 3.277, 10.119], [-3.262, 6.554, 10.133], [0.008, 0.002, 10.126], [0.01, 3.275, 10.138], [-0.005, 6.552, 10.134], [-6.547, 3.278, 12.646], [-6.516, 6.582, 12.426], [-3.252, 3.284, 12.398], [-3.297, 6.517, 12.454], [-0.011, -0.006, 12.435], [-0.042, 3.233, 12.496], [0.047, 6.588, 12.463], [-4.916, 4.912, 12.312], [-4.907, 8.202, 12.317], [-1.616, 4.927, 12.388], [-4.944, 1.658, 12.453], [-8.156, 4.899, 12.457], [1.627, 4.896, 12.398], [-1.636, 1.646, 12.267], [1.931, 11.757, 15.238], [0.063, 9.907, 14.429], [-1.7, 8.019, 15.295], [-0.281, 12.88, 14.492], [-2.334, 10.65, 14.89], [-4.217, 8.928, 14.918], [-3.002, 13.342, 14.452], [-4.777, 11.631, 15.303], [-6.66, 9.825, 14.485], [-5.159, 14.399, 15.266], [-6.989, 12.678, 14.538], [0.416, 6.903, 14.469], [-0.892, 6.814, 17.35], [0.357, 11.509, 17.232], [-1.431, 9.62, 17.275], [-3.458, 7.627, 17.235], [-2.047, 12.317, 16.894], [-3.924, 10.283, 17.305], [-5.91, 8.486, 16.864], [-4.427, 13.116, 17.391], [-6.442, 11.242, 17.229], [-8.287, 9.43, 17.22], [-6.938, 13.862, 17.297], [0.972, 8.757, 16.69], [1.91, 11.866, 19.498], [0.0, 9.956, 19.498], [-1.91, 8.046, 19.498], [-0.546, 12.685, 19.498], [-2.456, 10.775, 19.498], [-4.365, 8.865, 19.498], [-3.001, 13.503, 19.498], [-4.911, 11.593, 19.498], [-6.821, 9.684, 19.498], [-5.457, 14.322, 19.498], [-7.367, 12.412, 19.498], [0.546, 7.228, 19.498], [-0.909, 6.864, 21.723], [0.455, 11.502, 21.723], [-1.455, 9.592, 21.723], [-3.365, 7.683, 21.723], [-2.001, 12.321, 21.723], [-3.911, 10.411, 21.723], [-5.82, 8.501, 21.723], [-4.456, 13.139, 21.723], [-6.366, 11.23, 21.723], [-8.276, 9.32, 21.723], [-6.912, 13.958, 21.723], [1.0, 8.774, 21.723]]}, "structure_relaxed_by_DFT": {"cell_angstrom": [[3.274, 6.548, 0.0], [-9.822, 3.274, 0.0], [0.0, 0.0, 27.223]], "elements": ["C", "C", "C", "C", "C", "C", "C", "Hf", "Hf", "Hf", "Hf", "Hf", "Hf", "Hf", "C", "C", "C", "C", "C", "C", "C", "Hf", "Hf", "Hf", "Hf", "Hf", "Hf", "Hf", "C", "C", "C", "C", "C", "C", "C", "Hf", "Hf", "Hf", "Hf", "Hf", "Hf", "Hf", "C", "C", "C", "C", "C", "C", "C", "Hf", "Hf", "Hf", "Hf", "Hf", "Hf", "Hf", "Re", "Re", "Re", "Re", "Re", "Re", "Re", "Re", "Re", "Re", "Re", "Re", "Re", "Re", "Re", "Re", "Re", "Re", "Re", "Re", "Re", "Re", "Re", "Re", "Re", "Re", "Re", "Re", "Re", "Re", "Re", "Re", "Re", "Re", "Re", "Re", "Re", "Re", "Re", "Re", "Re", "Re", "Re", "Re", "Re", "Re", "Re", "Re"], "positions_angstrom": [[-4.911, 4.911, 5.5], [-4.911, 8.185, 5.5], [-1.637, 4.911, 5.5], [-1.637, 8.185, 5.5], [-8.185, 4.911, 5.5], [1.637, 4.911, 5.5], [-1.637, 1.636, 5.5], [-6.548, 3.274, 5.581], [-6.548, 6.548, 5.581], [-3.274, 3.274, 5.581], [-3.274, 6.548, 5.581], [0.0, 0.0, 5.581], [0.0, 3.274, 5.581], [0.0, 6.548, 5.581], [-6.548, 3.274, 7.819], [-6.548, 6.548, 7.819], [-3.274, 3.274, 7.819], [-3.274, 6.548, 7.819], [0.0, 0.0, 7.819], [0.0, 3.274, 7.819], [0.0, 6.548, 7.819], [-4.911, 4.911, 7.819], [-4.911, 8.185, 7.819], [-1.637, 4.911, 7.819], [-4.911, 1.637, 7.819], [-8.185, 4.911, 7.819], [1.637, 4.911, 7.819], [-1.637, 1.637, 7.819], [-4.92, 4.903, 10.109], [-4.9, 8.196, 10.108], [-1.631, 4.915, 10.137], [-4.916, 1.634, 10.147], [-8.179, 4.914, 10.15], [1.638, 4.906, 10.138], [-1.633, 1.638, 10.079], [-6.549, 3.274, 10.099], [-6.552, 6.543, 10.123], [-3.281, 3.275, 10.112], [-3.27, 6.552, 10.123], [0.008, 0.002, 10.117], [0.01, 3.27, 10.123], [-0.005, 6.551, 10.119], [-6.553, 3.265, 12.559], [-6.519, 6.578, 12.438], [-3.26, 3.278, 12.398], [-3.295, 6.521, 12.465], [-0.002, 0.005, 12.435], [-0.032, 3.235, 12.506], [0.042, 6.579, 12.457], [-4.92, 4.89, 12.335], [-4.905, 8.215, 12.336], [-1.617, 4.923, 12.381], [-4.952, 1.666, 12.443], [-8.149, 4.897, 12.451], [1.638, 4.899, 12.386], [-1.635, 1.647, 12.276], [1.936, 11.712, 15.257], [0.095, 9.895, 14.434], [-1.676, 7.986, 15.289], [-0.288, 12.891, 14.483], [-2.268, 10.653, 15.052], [-4.23, 8.945, 15.01], [-2.986, 13.309, 14.452], [-4.739, 11.646, 15.313], [-6.676, 9.866, 14.474], [-5.123, 14.419, 15.292], [-6.998, 12.664, 14.55], [0.409, 6.852, 14.454], [-0.987, 6.736, 17.368], [0.275, 11.441, 17.169], [-1.486, 9.52, 17.338], [-3.491, 7.566, 17.206], [-2.113, 12.295, 16.997], [-4.014, 10.232, 17.314], [-5.981, 8.454, 16.929], [-4.499, 13.064, 17.416], [-6.491, 11.208, 17.202], [-8.366, 9.401, 17.245], [-7.008, 13.797, 17.27], [0.886, 8.679, 16.731], [1.855, 11.824, 19.523], [-0.055, 9.914, 19.523], [-1.964, 8.004, 19.523], [-0.6, 12.642, 19.523], [-2.51, 10.732, 19.523], [-4.42, 8.822, 19.523], [-3.056, 13.461, 19.523], [-4.966, 11.551, 19.523], [-6.876, 9.641, 19.523], [-5.511, 14.279, 19.523], [-7.421, 12.369, 19.523], [0.491, 7.185, 19.523], [-0.964, 6.822, 21.748], [0.4, 11.46, 21.748], [-1.51, 9.55, 21.748], [-3.42, 7.64, 21.748], [-2.056, 12.278, 21.748], [-3.965, 10.368, 21.748], [-5.875, 8.459, 21.748], [-4.511, 13.097, 21.748], [-6.421, 11.187, 21.748], [-8.331, 9.277, 21.748], [-6.967, 13.915, 21.748], [0.946, 8.731, 21.748]]}, "run_times": ["search of a film's placings with PET-MAD (104 atoms): 65 s on 16 vCPUs (Intel Xeon).", "r²SCAN+rVV10 relaxation of a slab, 6 runs (48 to 104 atoms): 48 to 1,473 s each on 16 vCPUs (AMD EPYC, Intel Xeon)."]}